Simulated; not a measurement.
{"formula": "Ca2Rh4Ge3Sb", "space_group": "P-4m2", "property": "orbital make-up of the electronic states", "method": {"name": "r²SCAN, with Löwdin's projections of the states", "program": "our DFT code", "known_error": "In our tests on 61 crystals, our DFT code and VASP agreed within 0.05 eV on a centre and 1 point on a share nine times in ten, but another choice of orbitals often changes a share by 10 to 60% of itself, and typically moves a centre by 0.1 eV, or by 0.3 for an early metal's d and 0.7 for a metal's p."}, "notes": ["Our DFT code projects the states on free atoms' orbitals, made orthogonal by Löwdin's method, and our own script averages over energy, so counts and shares are approximate.", "A shell's centre is the mean energy of the middle 80% of its filled states, over all its element's atoms, and its marks are the means around their 10% and 90% points. Its count includes its share of the bonds, so a formally empty shell has one too.", "Energies are from the Fermi level, and states are counted down to −12 eV, or −17 for Ge 4s, Ge 4p, Sb 5s and Sb 5p. A shell may have gaps between its marks, so its centre is a mean and needn't be a level. Weight in a distant band can pull a mark far out, and the centre too.", "Densities of states are of both spins, and are converged to about 5%, except beside narrow peaks and in dips. Those at the Fermi level are averaged over about 0.1 eV, so beside a steep edge they take in its tail.", "The rest of the states lies in shells that aren't named, such as most elements' outer s, or in no orbital, as between the atoms. Most metals' empty p shells aren't projected on, so their neighbours' counts and shares take in part of that weight.", "The empty d shell of Ca is projected on for the shares, and not for the counts.", "The d shell of Ca is wide enough to take in part of the neighbours' states, so its weight at the Fermi level can be too high.", "These states are calculated without spin–orbit coupling, which would split Sb 5p."], "structure": {"cell": {"a": 4.275, "c": 10.196}, "sites": [["Ca", "2g", 0, 0.5, 0.243], ["Rh", "1a", 0, 0, 0], ["Rh", "1b", 0.5, 0.5, 0], ["Rh", "2g", 0, 0.5, 0.6379], ["Ge", "1c", 0.5, 0.5, 0.5], ["Ge", "2g", 0, 0.5, 0.8778], ["Sb", "1d", 0, 0, 0.5]], "relaxed_in": "r²SCAN", "starting_structure": "a calculated one from the Alexandria database"}, "values": {"filled_shells": {"Rh 4d": {"electrons_per_atom": 8.5, "centre_eV": -2.84, "lower_mark_eV": -4.8, "upper_mark_eV": -1.3}, "Ge 4s": {"electrons_per_atom": 1.5, "centre_eV": -9.23, "lower_mark_eV": -10.5, "upper_mark_eV": -4.4}, "Ge 4p": {"electrons_per_atom": 2.9, "centre_eV": -3.62, "lower_mark_eV": -5.6, "upper_mark_eV": -0.8}, "Sb 5s": {"electrons_per_atom": 1.5, "centre_eV": -10.46, "lower_mark_eV": -12.1, "upper_mark_eV": -4.7}, "Sb 5p": {"electrons_per_atom": 3.4, "centre_eV": -4.18, "lower_mark_eV": -7.4, "upper_mark_eV": -0.7}}, "states_at_the_fermi_level_per_eV_per_atom": 0.46, "mean_states_per_eV_per_atom_in_ranges_from_the_fermi_level": {"−1.5 to 0 eV": 0.48, "−0.3 to 0 eV": 0.4, "0 to 0.3 eV": 0.47, "0 to 1.5 eV": 0.49}, "shares_at_the_fermi_level_percent": {"Rh 4d": 40, "Ge 4p": 24, "Ca 3d": 15, "Sb 5p": 9, "Ge 4s": 3, "Sb 5s": 1, "the rest": 7}, "states_at_the_fermi_level_per_eV_per_atom_of_its_element": {"Ca 3d": 0.35, "Rh 4d": 0.46, "Ge 4s": 0.051, "Ge 4p": 0.37, "Sb 5s": 0.037, "Sb 5p": 0.43}}, "ground_state": {"method": "r²SCAN", "program": "our DFT code", "energy_above_hull_meV_per_atom": 89, "magnetic_order": "none"}, "notes_on_the_results": {"notes": ["Within 1.5 eV of the Fermi level the density of states, per eV and atom and averaged over about 0.1 eV, is highest (0.60) at +0.65 eV. Within 1.5 eV of the Fermi level it is lowest (0.36) at −0.25 eV."]}, "run_times": {"this_property": ["Our DFT code, r²SCAN single point with density of states, 2 runs (10 atoms, 256 k-points, 1,575-point k-mesh for the density of states): 20 to 41 s each on 16 vCPUs.", "Of these, the runs added for the analysis of the shells (methods run: r²SCAN) used 11 vCPU-minutes.", "Of these, the runs added for the analysis of the Fermi level (methods run: r²SCAN) used 5.3 vCPU-minutes.", "A calculation may also rest on runs that weren't added for it."]}}